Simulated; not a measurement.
{"formula": "Sc3OsC3", "space_group": "Cmcm", "property": "optical response and colour of a metal", "method": {"name": "r²SCAN", "program": "dft", "known_error": "In our tests on 21 metals, its reflectance near 633 nm missed the measured one by 4 percentage points in the median, but by 19 to 28 in copper, TiN and AuAl₂, and in an earlier test by 38 in VN."}, "notes": ["The spectrum is that of independent particles, without local fields or spin–orbit coupling. The free electrons' damping isn't calculated, but taken as 0.1 eV. The transitions between bands are smeared by 0.1 eV, and their lifetimes, which would smooth peaks and dips, are left out.", "A reflectance is a flat surface's at normal incidence, and the colour is that of its mirror reflection in daylight. They and ε are means over polarisations. The film is free-standing and has that mean ε, and the sunlight is AM1.5G. The sphere is far smaller than the wavelength, and a value for a range is a mean over photon energy.", "The lowest plasmon is taken as the first energy at which ε₁ rises through zero with an ε₂ under 2, or under 5 if that zero is sharp. The strongest peak of energy loss can lie far higher. Over 8 eV ε₁ often grazes zero, so the plasmon can be many eV wide, and another zero could have counted. Its energy hasn't been tested against measurement."], "values": {"unscreened_plasma_energy_of_free_electrons_eV": 2.68, "least_unscreened_plasma_energy_over_polarisations_eV": 1.98, "polarisation_of_plasmon_and_onset": "along c", "lowest_plasmon_eV": 11.81, "interband_onset_eV": null, "reflectance_percent": {"450 nm": 39, "550 nm": 36, "633 nm": 36, "650 nm": 36}, "permittivity_at_633_nm": {"ε1": 6.5, "ε2": 11}, "interband_ε2": {"0.5 eV": 45, "0.75 eV": 28, "1 eV": 21, "1.25 eV": 14, "1.5 eV": 9.7, "2 eV": 11, "3 eV": 13, "5 eV": 8.1}, "colour_CIELAB": {"L*": 67, "a*": 1, "b*": -3, "C*": 4}, "sunlight_absorbed_by_an_opaque_piece_percent": 55, "daylight_through_a_10_nm_film_percent": 38, "width_of_hyperbolic_range_eV": 0.0, "absorption_of_a_small_sphere_in_water_um2_per_um3": {"400 to 700 nm": 12, "700 to 1350 nm": 9.7}, "mean_interband_ε2_from_800_to_2500_nm": 22}, "structure": {"cell": {"a": 8.285, "b": 9.732, "c": 4.725}, "sites": [["Sc", "4c", 0, 0.1079, 0.25], ["Sc", "8g", 0.22, 0.3805, 0.25], ["Os", "4c", 0, 0.686, 0.25], ["C", "4c", 0, 0.8808, 0.25], ["C", "8g", 0.2184, 0.622, 0.25]], "relaxed_in": "r²SCAN", "starting_structure": "a calculated one from the Alexandria database"}, "ground_state": {"method": "r²SCAN", "program": "dft", "energy_above_hull_meV_per_atom": 7, "magnetic_order": "none"}, "notes_on_the_results": {"notes": ["The free electrons' plasma energy is 2.68 eV (2.5 along a, 2.0 along b and 3.4 along c). The plasmon is given for light polarised along c, where the crystal conducts best. That polarisation's ε₁ first rises through zero at 1.53 eV, but with an ε₂ of 4.7 that is too damped to count as a plasmon. With such a loss a zero counts only if its width is under a fifth of its energy, and this one's width is 0.35 eV. The lowest zero that is sharp, or has little loss, is the plasmon at 11.81 eV.", "Up to 8 eV, the mean ε₂ of the transitions between bands has a local peak of 13 at 3.0 eV. For light polarised along c, the ε₂ of the transitions between bands is already over 1 at 0.3 eV, the lowest energy that is looked at, so no onset is given. A clear window, in which it stays under 1 just above the plasmon, is looked for only where the plasmon lies under 5 eV.", "At 633 nm, by axis, ε is 8.7 + 14i along a, 6.5 + 13i along b and 4.3 + 5.9i along c. Depending on the polarisation, it reflects 42% along a, 40% along b and 27% along c, a contrast of 15 points.", "Between 0.5 and 5 eV, a small sphere of it in water absorbs with its most prominent peak at 1.44 eV, where its cross-section for each volume is 15 μm² per μm³ and ε is −2.5 + 5.4i for the polarisation that absorbs most. By 5 eV that cross-section has risen further, to 54. The sphere's plasmon needs ε₁ near −3.5 and a small ε₂.", "From 5.70 eV to 7.16 eV, ε₁ is negative for one polarisation and positive for another, and that is the widest of several such stretches. But to count as hyperbolic it has to be larger in size than ε₂ in both, and no such range is 0.05 eV wide. Within that stretch it comes nearest at 6.52 eV, where ε is −1.9 + 6.6i along a, −2.0 + 7.3i along b and 0.66 + 5.1i along c."]}, "run_times": {"this_property": ["r²SCAN single point with independent-particle optics (14 atoms, 336 k-points, 168-point k-mesh for the optics, 164 bands, k·p interpolation between the k-points): 45 s on 4 vCPUs (AMD EPYC)."]}}